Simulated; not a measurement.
{"formula": "GeH2At2", "space_group": "C2/m", "property": "electric field gradients and quadrupole couplings", "method": {"name": "r²SCAN+rVV10", "program": "dft", "known_error": "In our tests on 74 crystals, 83 quadrupole couplings of various elements lay typically 10% from the measured ones, and within 25% four times in five, though small ones can be far off."}, "notes": ["The gradients are for atoms at rest. Vzz is the tensor's principal value of largest size. A coupling is the size of eQVzz/h, for the isotope's tabulated quadrupole moment Q (Stone, IAEA, INDC(NDS)-0833, 2021).", "Spin–orbit coupling is left out, which can move the gradients at and beside At. In our tests it moved some heavy elements' by next to nothing, and Bi's in Bi₂Se₃ by over half.", "We haven't compared a gradient at At with measurement, so the known error doesn't cover it.", "Our tests had no ²H.", "The remaining notes are on the crystal's structure and ground state.", "Nearly all the compounds of At from which the hull is built are copies of like elements' compounds, so a missing competing phase is likelier than usual.", "Spin–orbit coupling, left out unless a result names it, is strong in At. In our r²SCAN tests it raised four astatides' formation energies by 0.2 eV per At atom, lowered KAtF₄'s by as much, and narrowed the astatides' gaps by up to 0.9 eV.", "The gap in r²SCAN+rVV10 is typically 20 to 30% too narrow, by our tests.", "With spin–orbit coupling a gap in r²SCAN+rVV10 is usually too narrow, so it needn't be nearer the real one than the gap without."], "structure": {"cell": {"a": 7.463, "b": 4.308, "c": 9.141, "beta": 89.99}, "sites": [["Ge", "2a", 0, 0, 0], ["H", "4i", 0.0032, 0, 0.4593], ["At", "4i", 0.3334, 0, 0.8012]], "relaxed_in": "r²SCAN+rVV10", "starting_structure": "a guess, made by putting other elements into another crystal's structure, with its cell estimated from like compounds, by learned potentials and a fit to DFT's volumes"}, "values": {"sites": {"Ge": {"Vzz_1e21_V_per_m2": 0.124, "asymmetry": 0.02, "Vzz_axis": "along c", "isotope": "73Ge", "quadrupole_coupling_size_MHz": 0.586, "highest_NQR_line_MHz": 0.098}, "H": {"Vzz_1e21_V_per_m2": 3.23, "asymmetry": 0.0, "isotope": "2H", "quadrupole_coupling_size_MHz": 0.223, "highest_NQR_line_MHz": 0.167}, "At": {"Vzz_1e21_V_per_m2": 5.25, "asymmetry": 0.02}}}, "ground_state": {"method": "r²SCAN+rVV10", "program": "dft", "energy_above_hull_meV_per_atom": 25, "magnetic_order": "none"}, "notes_on_the_results": {"notes": ["By Löwdin's projections, Ge's p orbital along the axis of Vzz holds 0.66 electrons, and the two across it 0.65 each on average. These counts move charge from anions to cations, so they compare only between sites with like neighbours, and to about 0.03 electron. In our tests an imbalance of under 0.2 electron followed the gradient poorly.", "The remaining notes are on the crystal's structure and ground state.", "The crystal's structure is within 0.1 Å of space group P-3m1."]}, "run_times": {"this_property": ["r²SCAN+rVV10 single point with electric field gradients (5 atoms, 240 k-points): 19 s on 4 vCPUs (Intel Xeon).", "r²SCAN+rVV10 single point (5 atoms, 240 k-points): 32 s on 4 vCPUs (Intel Xeon).", "Together these used 3.4 vCPU-minutes."]}}